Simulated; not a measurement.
{"fragment": "HCOO", "formula": "CHO2", "covered_by": "Me-amd*, 4 in the cell, or 2.5 a nm²", "abbreviations": {"Me-amd": "N,N'-dimethylacetamidinate, C4H9N2"}, "face": "Ir(111)", "about": "Part of a network of reactions for the thermal atomic layer deposition of Ir on itself. The slab was cut from the crystal at rev-vdW-DF2's lattice (a = 3.859 Å), and is 11.1 Å thick, with its lowest 67% of atoms held. In rev-vdW-DF2's tests of this slab with Cl, CO and an adatom, a finer k-mesh than the energies' moved an energy of adsorption by up to 0.02 eV (1.0%), a wider cell (where the site was the same) by 0.05 eV (2.3%), and more held layers by 0.06 eV (2.9%), where the percentages are of those energies' mean size.", "method": "Plane-wave PAW DFT in our DFT code. rev-vdW-DF2 made the structures and vibrations, from starts that learned potentials proposed, and r²SCAN+rVV10, optB88-vdW and RPBE are single points on those structures. optB88-vdW is close kin to rev-vdW-DF2, so their agreement shows little. RPBE has no dispersion, so it binds large fragments too weakly, to the slab and to each other. A star marks what is adsorbed. Energies are electronic, with no zero-point energy unless they say so. PET-MAD ran with D3 dispersion. The slab is Ir150, with its lowest 100 atoms held, in a cell of 1.61 nm² by 30 Å, with a dipole correction. Its k-mesh is 2×2 shifted for structures and 3×3 shifted for energies, which are extrapolated from a Gaussian smearing of 0.2 eV. Each energy had a search for lower electronic states. rev-vdW-DF2's also tested for a magnet, and the other methods have spin only where it found one. In a bond or a structure the slab's atoms are marked (s) and the layer's (l), and z is from the slab's highest atom under the layer alone. Atoms count as bonded within 1.22 times the sum of their covalent radii plus 0.1 Å, and hollows of different stacking aren't told apart. Wavenumbers are with the slab held still, so by the reduced mass the stretch of a bond to one of its atoms is too low, by up to about half where that atom is much the lighter. The layer is held still too, so the stretch of a heavy atom's bond to one of its light atoms can be several times too low. The layer's copies are spectators, and whatever the equation names is added to them. Every structure has that same count, which stay whole on the slab but are arranged anew, and its energy is taken against the layer alone, as its own search arranged it, which needn't be the lowest way. What is added can squeeze the spectators into the rest of a small cell, which can cost more than on a wide face at this coverage. Only a metal atom that is added, bare or in a complex, may bond to spectators, and not if one of its ligands is their like. Any other bond to one counts as another species, and so as another step. Whether such a layer would form, or last at a process's temperature, isn't tested here.", "the_layer_alone_in_rev-vdW-DF2": {"copies_by_their_bonds": {"N to 1 Ir (×2)": 4}}, "known_errors": ["Against 9 binding energies of H, O and small molecules on Ru, Rh and Ir, derived from measurements, the mean absolute error was 0.33 eV (29% of the mean size) in rev-vdW-DF2, 0.49 (43%) in r²SCAN+rVV10, 0.33 (29%) in optB88-vdW and 0.29 (25%) in RPBE. In rev-vdW-DF2, all of them were too strong. RPBE's error is mostly that of NH₃ and two alkanes, which it binds too weakly or not at all. In rev-vdW-DF2, 7 differences between them of over 0.2 eV (0.61 on average) were 25% off, and 100% had the right sign. So rev-vdW-DF2 missed our pass mark (0.2 eV and 25%, with differences under 50% off and 85% right in sign). Trends between faces are barely tested. No measured case had a halogen, a precursor or a large ligand, or was on Mo or a compound.", "That check is of clean faces. Among spectators only two values were checked, water's binding among O on Ru and CO's barrier to burning among O on Rh (with 0.44 of a layer, against the measured 0.5), and the mean absolute error was 0.18 eV (20% of the mean size) in rev-vdW-DF2, 0.33 (37%) in r²SCAN+rVV10, 0.18 (21%) in optB88-vdW and 0.27 (30%) in RPBE. These are too few for a pass.", "A lower arrangement may exist. A fragment that is no step's reactant has seldom had such a start.", "Of 161 random states and tops on covered faces, a search twice as long from another seed found one lower by over 0.1 eV for 29 (18%), by 1.12 eV at most, and only a higher one for 25. It found one for 1 of the 2 that had none.", "In 14 random cases with no spin in the narrower cells, VASP's r²SCAN+rVV10 gave the saddles' heights over their two ends within 0.008 eV of this program's on average (1.0% of their mean size), and 0.04 eV at worst."], "search": "The learned potential PET-MAD relaxed 69 starts, and then 32 changes to the lowest. Another learned potential relaxed the lowest again. DFT relaxed 4 of the proposed structures.", "reaction": "2 H2O(g) + CH4(g) → HCOO* + 3.5 H2(g)", "its_energy_eV": {"covered": {"rev-vdW-DF2": 1.11, "r²SCAN+rVV10": 1.15, "optB88-vdW": 0.94, "RPBE": 2.16, "range": "1.22 eV, 91% of their mean size (0.21 eV without RPBE)", "signs": "agree"}, "clean": {"rev-vdW-DF2": 1.11, "r²SCAN+rVV10": 1.13, "optB88-vdW": 0.99, "RPBE": 2.03}}, "rise_from_the_clean_face_eV": {"rev-vdW-DF2": 0.01, "r²SCAN+rVV10": 0.02, "optB88-vdW": -0.06, "RPBE": 0.14, "range": "0.20 eV, of values near zero (0.08 eV without RPBE)", "signs": "differ, but only by RPBE's"}, "in_rev-vdW-DF2": {"bonded": "O to 1 Ir (×2)", "bonded_on_the_clean_face": "O to 1 Ir (×2)", "bonds_to_the_slab_Å": {"O1–Ir(s)": [2.15], "O4–Ir(s)": [2.15]}, "own_bonds_Å": {"O1–C2": 1.26, "C2–H3": 1.11, "C2–O4": 1.26}, "bader_charge_e": -0.58, "bader_charges_e": {"O1": -1.09, "C2": 1.58, "H3": 0.03, "O4": -1.09}, "work_function_eV": {"the_layer_alone": 3.1, "with_it": 3.02}, "wavenumbers_cm-1": "119 143 182 277 328 342 758 934 1295 1327 1526 2880", "to_the_nearest_spectators_Å": ["O4–C(l) 2.71", "O1–C(l) 2.72", "O1–H(l) 2.84"], "structure_Å": "O1 0.00 0.00 2.07; C2 -0.55 1.00 2.62; H3 -0.49 1.03 3.73; O4 -1.15 1.97 2.07; Ir(s) 0.01 -0.22 -0.07; Ir(s) -1.34 2.10 -0.07; C(l) -3.43 3.30 2.68; C(l) -0.02 -2.65 2.68; H(l) 2.71 0.81 2.24"}, "notes": ["Some of the clean face's values are from a cell of another width."], "run_times": ["a search for a fragment's layers with the learned potential PET-MAD (270 atoms): 10,262 s on 16 vCPUs (AMD EPYC).", "anneals by molecular dynamics, and relaxations with a learned potential, and not DFT (210 atoms): 48 s on one shared H100.", "relaxations with a learned potential, and not DFT, 2 runs (210 to 214 atoms): 1 to 2 s each on one shared H100.", "rev-vdW-DF2 relaxation of a slab in our DFT code, 8 runs (210 to 214 atoms): 426 to 627 s each on 16 vCPUs (AMD EPYC, Intel Xeon).", "rev-vdW-DF2 single point on a slab in our DFT code, with a search for lower electronic states, 2 runs (210 to 214 atoms): 783 to 1,086 s each on 32 vCPUs (AMD EPYC, Intel Xeon).", "a search for a fragment's poses with the learned potential PET-MAD (154 atoms): 1,122 s on 16 vCPUs (Intel Xeon).", "a search for a fragment's poses among spectators with the learned potential PET-MAD (214 atoms): 921 s on 16 vCPUs (Intel Xeon).", "r²SCAN+rVV10 single point on a slab in our DFT code, with a search for lower electronic states, 2 runs (210 to 214 atoms): 612 to 1,159 s each on 32 vCPUs (Intel Xeon).", "optB88-vdW single point on a slab in our DFT code, with a search for lower electronic states, 2 runs (210 to 214 atoms): 194 to 320 s each on 32 vCPUs (AMD EPYC, Intel Xeon).", "RPBE single point on a slab in our DFT code, with a search for lower electronic states, 2 runs (210 to 214 atoms): 169 to 217 s each on 32 vCPUs (Intel Xeon).", "rev-vdW-DF2 single point on a slab in our DFT code, with a search for lower electronic states (210 atoms): 254 s on 16 vCPUs (Intel Xeon).", "rev-vdW-DF2 force constants of an adsorbate by finite differences in our DFT code (214 atoms): 1,604 s on 16 vCPUs (AMD EPYC)."]}